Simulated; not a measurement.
{"formula": "Fe5Al4", "space_group": "I4/mmm", "property": "plasma frequency and Fermi velocity", "method": {"name": "r²SCAN", "program": "The DFT code and BoltzTraP2 26.3.1", "known_error": "In our tests on 28 metals, its plasma frequencies missed the measured ones by 13% in the median and were mostly too high, most of all in the magnets Fe and FeSn, at 1.7 and 2.6 times the measured."}, "notes": ["BoltzTraP2 interpolated the bands from 1170 irreducible k-points. The sums over the Fermi surface are at 300 K, without spin–orbit coupling. The plasma frequency is Drude's, unscreened. All electrons are taken to have one mean free path λ, which isn't calculated. Correlations that make electrons heavier are left out.", "These are the figures of the magnetic order that is given, and can change much with that order.", "The remaining notes are on the crystal's structure and ground state.", "r²SCAN puts the magnetic metals Cr, Fe and Co too low in energy beside many of their compounds, so one that has been made can seem unstable, most of all where that element is among its competing phases.", "r²SCAN can give a metal moments that are too large, or that the real one lacks, and can choose the wrong order."], "structure": {"cell": {"a": 8.308, "c": 3.371}, "sites": [["Fe", "2a", 0, 0, 0], ["Fe", "8h", 0.3307, 0.3307, 0], ["Al", "8i", 0.3163, 0, 0]], "relaxed_in": "r²SCAN", "starting_structure": "a calculated one from the Alexandria database"}, "values": {"plasma_frequency_eV": 4.93, "rms_fermi_velocity_1e5_m_per_s": 5.03, "resistivity_times_mean_free_path_1e-16_ohm_m2": 12.8, "lowest_plasma_frequency_eV": 4.71, "highest_plasma_frequency_eV": 5.35, "resistivity_times_mean_free_path_along_best_axis_1e-16_ohm_m2": 11.2, "resistivity_times_mean_free_path_along_worst_axis_1e-16_ohm_m2": 13.8, "spin_polarisation_of_current_percent": 69}, "ground_state": {"method": "r²SCAN", "program": "dft", "energy_above_hull_meV_per_atom": 71, "magnetic_order": "ferromagnetic"}, "notes_on_the_results": {"notes": ["The plasma frequency is 4.71 eV in the ab plane and 5.35 along c, with a root mean square of 4.93.", "The resistivity times λ is 13.8 × 10⁻¹⁶ Ω m² in the ab plane and 11.2 along c, with a harmonic mean of 12.8.", "The mean plasma frequency is 4.54 eV for the majority spin and 1.95 eV for the minority spin, which add in squares. In these sums the two spins have 0.14 and 0.34 states per eV and atom, with root-mean-square velocities of 8.50 and 2.36 × 10⁵ m/s. With one relaxation time, the current's spin polarisation is 69%, in favour of the majority spin."]}, "run_times": {"this_property": ["r²SCAN single point with band energies, 8 runs (9 atoms, 1,029 k-points, spin-polarised): from 11 s (bands at 78 k-points) to 33 s (bands at 430 k-points) on 16 vCPUs (AMD EPYC), summing to 2.7 min.", "BoltzTraP2, band interpolation and Boltzmann transport, 4 runs (9 atoms, 13 bands): from 22 s (78 irreducible k-points) to 29 s (1,170 irreducible k-points) on 4 vCPUs (AMD EPYC), summing to 1.7 min.", "Together these used 50 vCPU-minutes."]}}